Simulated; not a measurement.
{"formula": "Cs2RbAg2Br7", "space_group": "I4/mmm", "property": "band gap", "method": {"name": "HSE06, without phonons or spin–orbit coupling", "program": "dft", "known_error": "In our tests HSE06 closed several narrow gaps, of up to 0.3 eV, and an optical one of 0.75 eV. A zero can also be false where the real crystal has a lower symmetry."}, "notes": ["The calculation keeps the crystal's symmetry, so it could miss a gap that needs orbitals or charges to order, or atoms to pair."], "caution": "The crystal's structure or ground state is in some doubt; see the notes after the results.", "structure": {"cell": {"a": 5.371, "c": 27.826}, "sites": [["Cs", "4e", 0, 0, 0.1794], ["Rb", "2a", 0, 0, 0], ["Ag", "4e", 0, 0, 0.4047], ["Br", "2b", 0, 0, 0.5], ["Br", "4e", 0, 0, 0.3081], ["Br", "8g", 0, 0.5, 0.0892]], "relaxed_in": "r²SCAN+rVV10", "starting_structure": "a calculated one from the Alexandria database"}, "values": {"band_gap_eV": 0.0}, "ground_state": {"method": "r²SCAN+rVV10", "program": "dft", "energy_above_hull_meV_per_atom": 13, "band_gap_eV": 0.0, "magnetic_order": "none"}, "notes_on_the_results": {"notes": ["The remaining notes are on the crystal's structure and ground state.", "By the formula's charges, there are holes on its Ag or its anions, which r²SCAN+rVV10 may spread too far. So the real crystal may have moments or a gap, as most other salts with such holes do in our calculations."]}, "run_times": {"this_property": ["HSE06 single point with band energies (12 atoms, 49 k-points, bands at 4 k-points): 35 s on 16 vCPUs (Intel Xeon).", "HSE06 single point (12 atoms, 49 k-points): 20 s on 16 vCPUs (Intel Xeon).", "Together these used 15 vCPU-minutes."]}}